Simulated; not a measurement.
{"formula": "LaNb2O6Cl", "space_group": "Pnma", "property": "band gap", "method": {"name": "HSE06, without phonons or spin–orbit coupling, but for the values that name the coupling", "program": "dft"}, "values": {"band_gap_eV": 4.15, "gap_type": "direct", "valence_top_at": "Γ", "conduction_bottom_at": "Γ", "least_direct_gap_eV": 4.15, "band_gap_with_spin_orbit_eV": 4.14}, "structure": {"cell": {"a": 9.814, "b": 7.314, "c": 8.386}, "sites": [["La", "4c", 0.179, 0.25, 0.31], ["Nb", "4a", 0, 0, 0], ["Nb", "4c", 0.2627, 0.25, 0.7661], ["O", "4c", 0.1685, 0.25, 0.5861], ["O", "4c", 0.4957, 0.25, 0.4203], ["O", "8d", 0.1053, 0.5561, 0.1971], ["O", "8d", 0.1726, 0.0488, 0.884], ["Cl", "4c", 0.3944, 0.25, 0.0699]], "relaxed_in": "r²SCAN", "starting_structure": "a calculated one from the Materials Project"}, "ground_state": {"method": "r²SCAN", "program": "dft", "energy_above_hull_meV_per_atom": 5, "band_gap_eV": 3.23, "magnetic_order": "none"}, "notes_on_the_results": {"notes": ["The gap with spin–orbit coupling is HSE06's, less the 0.01 eV that the coupling takes from the gap in r²SCAN on this structure."], "on_the_method": {"known_error": "In our tests on 35 oxides of early transition metals to which it gave over 4 eV, HSE06's gap was always wider than the measured one, mostly an edge of absorption, by 1.0 eV on average."}}, "run_times": {"this_property": ["HSE06 single point with band energies (40 atoms, 12 k-points, bands at 7 k-points): 38 s on 16 vCPUs (AMD EPYC).", "r²SCAN+SOC single point with band energies (40 atoms, 16 k-points, with a search for the band edges over many further k-points): 47 s on 16 vCPUs (AMD EPYC).", "Together these used 23 vCPU-minutes.", "Of these, the runs added for a study of the band edges with spin–orbit coupling (methods run: r²SCAN+SOC) used 13 vCPU-minutes.", "A calculation may also rest on runs that weren't added for it."]}}